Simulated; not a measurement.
{"material": "amorphous SiO₂/largely crystalline HfO₂ with an oxide layer of 75% Ga and 25% Eu", "family": "dipole layers between amorphous silica and largely crystalline hafnia", "design": {"dopant": "Eu", "codopant": "Ga", "share": 75}, "added_cations_1e14_per_cm2": {"Eu": 1.81, "Ga": 5.44}, "method": "Learned potentials made this structure. NEP89 quenched the two films, and PET-MAD relaxed them, and then, with every mass set to 25 u, melted the middle of the stack at 5000 K, held it at 3200 K for 4.5 ps, cooled it to 1400 K in 9 ps and then to 100 K, and relaxed it. r²SCAN in VASP at 420 eV (PAW, Γ point, dipole correction) then relaxed it for up to 12 steps, towards 0.12 eV/Å. Atoms tagged 0 stayed where the potentials put them, and those tagged 2 moved as one body. A threshold shift is the vacuum step of a blank, which is the same stack with a layer of HfO₂, less this stack's. The learned potential is poor for open 4f shells, so it melted Y in place of Eu, and only the DFT relaxation tells the two apart. There Eu is trivalent, with its 4f electrons held in the core, so their levels are left out of the gap. Our DFT code has no PAW file of Eu, Gd or Yb with 4f in the core, so VASP calculated these cells. The undoped ones are our DFT code's.", "check_against_measurements": "This method missed its check: for six elements, differences between mean shifts were 0.32 V off, where 0.25 was allowed and predicting no change gives 0.44. That supports a large change's direction, and not its size. The other quantities are unchecked. No measured shift was compared for Eu. No measured shift was compared for Ga.", "limits": "There is no silicon channel, gate metal or fixed charge, and the layer was put at the interface by hand. The potentials have no explicit long-range electrostatics. PET-MAD's energies favour large dipoles more than r²SCAN's do, so it probably exaggerates differences between layers. The slab's free faces can set its gap. The melt's height is fixed by an assumed volume for each oxide, which the added thickness mostly repeats.", "note": "This is one small glass. Its step scatters from glass to glass by 0.6 to 1.2 V, depending on the layer, so only the mean of many is a prediction. A state's shares are of its weight inside VASP's PAW spheres, and another division would give other shares.", "zero_of_the_shifts": "The blank only adds HfO₂ to HfO₂, which should shift nothing, yet its vacuum step lies 0.26 ± 0.05 V from that of the stack with no layer, for an unknown cause. So the zero of these shifts is unsure by about that much, and those from the blank were mostly more negative than the measured ones. This layer's mean shift is negative from the blank and positive from the stack with no layer, so the calculation doesn't show which way it moves a threshold.", "threshold_shift_of_all_cells_V": {"mean": -0.096, "standard_error": 0.076, "cells": 128, "mean_from_the_stack_with_no_layer": 0.169}, "r2SCAN": {"vacuum_step_hafnia_less_silica_eV": -1.654, "slab_gap_eV": 3.773, "highest_filled_state_shares": {"Si": 0.0, "O": 0.9, "Hf": 0.1, "Ga": 0.0, "Eu": 0.0}, "lowest_empty_state_shares": {"Si": 0.05, "O": 0.42, "Hf": 0.08, "Ga": 0.39, "Eu": 0.06}, "threshold_shift_V": 1.033, "largest_force_left_eV_per_angstrom": 0.08, "dopants": {"Eu": {"effective_coordination_number": 6.06, "oxygen_bond_angstrom": 2.37, "share_of_its_oxygens_on_Si": 0.5, "share_of_its_oxygens_on_Hf": 0.5}, "Ga": {"effective_coordination_number": 4.34, "oxygen_bond_angstrom": 1.907, "share_of_its_oxygens_on_Si": 0.57, "share_of_its_oxygens_on_Hf": 0.52}}, "Si_O_Si_bridges": 39, "oxygens_on_one_Si": 18, "O_O_bonds": 0}, "structure_from_the_learned_potentials": {"cell_angstrom": [10.5, 10.5, 29.0], "elements": "Si O O Si Si O O O O Si O O O Si O Si O Si O O O O Si O Si Si Si Si O O Si O O O Si Si Si Si O O O O Si O O O Si O O O O O O O O Si O O O O O O O O O Si O Si O Si O Si O O O Hf O O Hf O Hf Hf Hf O O Hf Hf O Hf O O O Hf O Hf O O O O O Hf Hf O O Hf O Hf O O O O O O Hf Hf O O Hf O O O O O Hf O Hf O O O Hf O Hf O O O Hf Hf O O Hf O O O O Ga O O O O O O Eu Ga O Eu Ga Ga Ga O O Ga O O O", "tags": "01111010111010101101110001110011001101001000010100111111110111100010000121221121212121122221121111212221221111211112212212112222221221121211212111111111111111111111", "positions_angstrom": [[6.169, 8.598, 8.56], [0.409, 10.176, 11.818], [9.656, 3.083, 9.905], [9.383, 10.151, 12.377], [7.948, 1.963, 13.553], [3.147, 6.063, 6.801], [0.421, 3.622, 12.144], [7.966, 6.501, 6.057], [5.518, 8.155, 9.973], [8.921, 9.299, 9.786], [5.61, 6.271, 20.21], [3.481, 0.656, 8.22], [9.123, 2.718, 14.408], [1.668, 5.991, 7.491], [6.756, 6.637, 11.695], [1.436, 3.488, 6.192], [9.14, 6.75, 12.997], [1.738, 10.484, 12.679], [7.749, 8.847, 8.751], [2.296, 8.059, 16.965], [4.973, 1.138, 10.257], [0.217, 7.568, 15.42], [9.06, 3.06, 6.537], [9.16, 4.525, 7.182], [2.323, 1.757, 8.408], [9.866, 4.222, 11.077], [3.306, 7.713, 13.441], [0.09, 6.862, 9.41], [2.502, 4.258, 5.179], [5.231, 5.897, 5.401], [4.971, 2.702, 13.482], [8.43, 4.557, 11.795], [0.892, 1.212, 8.93], [1.892, 6.64, 8.971], [5.699, 7.883, 11.569], [7.18, 6.188, 15.475], [6.396, 6.218, 6.545], [7.847, 5.859, 12.611], [6.425, 4.864, 7.482], [9.197, 1.808, 7.571], [8.469, 5.573, 16.278], [5.918, 7.503, 7.4], [6.14, 3.351, 6.905], [2.119, 2.193, 6.856], [5.834, 2.175, 7.974], [2.892, 2.627, 9.705], [3.899, 4.96, 5.828], [7.088, 5.461, 14.017], [10.445, 3.09, 5.597], [4.702, 3.563, 6.156], [7.96, 3.09, 17.893], [2.742, 0.833, 11.758], [10.414, 5.636, 10.446], [8.704, 1.141, 12.371], [4.23, 7.443, 12.149], [3.69, 1.886, 10.939], [2.431, 9.124, 13.259], [9.13, 0.397, 9.642], [7.493, 2.953, 6.022], [4.237, 2.924, 12.045], [4.288, 3.81, 14.501], [10.334, 8.431, 9.726], [0.394, 3.664, 18.18], [9.209, 6.753, 8.389], [0.376, 6.528, 6.57], [5.028, 0.92, 8.639], [6.593, 2.798, 13.205], [9.854, 1.72, 9.053], [5.696, 10.062, 8.139], [9.309, 6.097, 6.94], [1.32, 4.409, 7.552], [1.226, 6.947, 16.457], [7.397, 10.19, 22.004], [7.399, 0.84, 14.597], [2.143, 2.455, 23.769], [5.647, 3.826, 22.294], [7.462, 8.643, 18.312], [0.497, 6.245, 17.766], [3.899, 6.41, 23.397], [2.263, 8.796, 20.018], [2.147, 3.825, 22.296], [7.37, 1.495, 16.531], [9.146, 9.076, 22.297], [5.644, 3.46, 19.765], [5.65, 5.264, 23.82], [7.499, 2.164, 19.723], [0.37, 7.571, 19.683], [7.395, 7.664, 21.812], [0.399, 6.411, 23.397], [0.394, 7.663, 21.812], [9.147, 7.706, 23.77], [4.468, 8.367, 17.99], [2.208, 9.844, 18.175], [5.648, 0.014, 23.819], [2.135, 4.79, 18.454], [1.056, 0.937, 13.911], [9.281, 6.278, 19.611], [9.086, 3.554, 20.174], [2.144, 7.704, 23.772], [0.245, 9.101, 18.288], [2.146, 9.075, 22.298], [7.398, 6.411, 23.396], [3.892, 7.663, 21.813], [5.758, 2.822, 16.658], [0.397, 1.162, 23.394], [0.397, 10.189, 22.006], [0.345, 2.323, 19.736], [4.008, 5.794, 18.13], [1.896, 1.037, 19.455], [1.673, 3.382, 14.884], [0.393, 2.413, 21.81], [3.531, 3.267, 17.96], [9.381, 0.997, 19.661], [9.086, 4.874, 18.085], [7.369, 7.221, 19.752], [9.147, 0.014, 23.82], [3.89, 2.413, 21.811], [5.612, 4.434, 17.936], [0.398, 4.94, 22.007], [2.148, 0.013, 23.821], [7.436, 0.632, 18.369], [5.644, 2.456, 23.765], [2.097, 6.258, 19.82], [4.027, 7.268, 19.761], [2.15, 5.263, 23.821], [3.897, 1.162, 23.395], [9.144, 2.456, 23.766], [3.897, 4.939, 22.006], [5.644, 7.706, 23.768], [9.147, 3.827, 22.294], [7.486, 7.802, 15.171], [7.398, 1.162, 23.393], [3.896, 10.189, 22.007], [5.597, 0.999, 19.945], [5.745, 6.01, 16.285], [5.646, 9.077, 22.296], [3.84, 2.027, 19.637], [7.392, 2.415, 21.81], [7.205, 5.513, 18.526], [5.746, 9.955, 18.532], [9.148, 5.264, 23.82], [9.16, 8.756, 20.229], [7.398, 4.942, 22.004], [3.914, 0.556, 18.097], [2.709, 4.825, 14.479], [4.618, 1.263, 14.2], [2.37, 5.73, 16.17], [6.093, 9.141, 12.48], [4.233, 7.981, 14.825], [1.746, 0.38, 16.454], [2.198, 3.551, 20.151], [5.929, 9.632, 14.497], [9.23, 7.826, 14.42], [2.415, 6.385, 13.619], [3.643, 1.896, 16.097], [9.032, 9.907, 18.564], [0.166, 0.196, 15.488], [0.366, 2.836, 13.756], [5.592, 8.783, 20.218], [5.908, 0.046, 16.514], [4.118, 7.136, 16.572], [9.274, 0.394, 16.645], [9.521, 9.614, 13.954], [8.554, 9.18, 11.387]]}, "structure_after_r2SCAN": {"cell_angstrom": [10.5, 10.5, 29.0], "elements": "Si O O Si Si O O O O Si O O O Si O Si O Si O O O O Si O Si Si Si Si O O Si O O O Si Si Si Si O O O O Si O O O Si O O O O O O O O Si O O O O O O O O O Si O Si O Si O Si O O O Hf O O Hf O Hf Hf Hf O O Hf Hf O Hf O O O Hf O Hf O O O O O Hf Hf O O Hf O Hf O O O O O O Hf Hf O O Hf O O O O O Hf O Hf O O O Hf O Hf O O O Hf Hf O O Hf O O O O Ga O O O O O O Eu Ga O Eu Ga Ga Ga O O Ga O O O", "tags": "01111010111010101101110001110011001101001000010100111111110111100010000121221121212121122221121111212221221111211112212212112222221221121211212111111111111111111111", "positions_angstrom": [[6.169, 8.598, 8.56], [0.372, 10.331, 11.737], [9.659, 3.082, 9.911], [9.345, 10.312, 12.295], [7.934, 2.164, 13.467], [3.147, 6.063, 6.801], [0.452, 3.674, 12.127], [7.966, 6.501, 6.057], [5.476, 8.147, 9.939], [8.913, 9.309, 9.783], [5.522, 6.504, 19.991], [3.481, 0.656, 8.22], [9.12, 2.896, 14.32], [1.668, 5.991, 7.491], [6.763, 6.7, 11.669], [1.436, 3.488, 6.192], [9.162, 6.82, 12.958], [1.708, 10.607, 12.598], [7.749, 8.847, 8.751], [2.266, 8.165, 16.879], [4.964, 1.197, 10.251], [0.155, 7.961, 15.403], [9.06, 3.06, 6.537], [9.16, 4.525, 7.182], [2.323, 1.757, 8.408], [9.882, 4.244, 11.058], [3.26, 7.836, 13.381], [0.097, 6.874, 9.402], [2.502, 4.258, 5.179], [5.231, 5.897, 5.401], [4.964, 2.926, 13.382], [8.45, 4.614, 11.778], [0.892, 1.212, 8.93], [1.892, 6.64, 8.971], [5.677, 7.918, 11.533], [7.166, 6.37, 15.412], [6.396, 6.218, 6.545], [7.863, 5.926, 12.577], [6.425, 4.864, 7.482], [9.197, 1.808, 7.571], [8.459, 5.802, 16.235], [5.918, 7.503, 7.4], [6.14, 3.351, 6.905], [2.119, 2.193, 6.856], [5.834, 2.175, 7.974], [2.898, 2.697, 9.639], [3.899, 4.96, 5.828], [7.095, 5.57, 13.991], [10.445, 3.09, 5.597], [4.702, 3.563, 6.156], [8.025, 3.269, 17.789], [2.727, 0.976, 11.718], [10.432, 5.645, 10.427], [8.651, 1.293, 12.29], [4.214, 7.478, 12.135], [3.693, 2.001, 10.895], [2.402, 9.236, 13.144], [9.118, 0.405, 9.63], [7.493, 2.953, 6.022], [4.225, 3.1, 11.943], [4.29, 4.044, 14.393], [10.319, 8.433, 9.746], [0.36, 3.907, 18.088], [9.209, 6.753, 8.389], [0.376, 6.528, 6.57], [5.028, 0.92, 8.639], [6.584, 3.0, 13.104], [9.854, 1.72, 9.053], [5.696, 10.062, 8.139], [9.309, 6.097, 6.94], [1.32, 4.409, 7.552], [1.111, 7.134, 16.383], [7.362, 10.416, 21.869], [7.373, 1.074, 14.536], [2.109, 2.68, 23.635], [5.613, 4.052, 22.159], [7.389, 8.854, 18.198], [0.358, 6.52, 17.72], [3.864, 6.635, 23.262], [2.235, 9.025, 19.932], [2.112, 4.05, 22.162], [7.334, 1.738, 16.458], [9.112, 9.302, 22.162], [5.587, 3.709, 19.677], [5.615, 5.49, 23.686], [7.484, 2.407, 19.6], [0.304, 7.796, 19.572], [7.361, 7.89, 21.678], [0.364, 6.637, 23.262], [0.36, 7.889, 21.678], [9.112, 7.931, 23.635], [4.34, 8.716, 17.914], [2.225, 10.038, 18.088], [5.614, 0.24, 23.685], [2.063, 5.03, 18.325], [1.033, 1.001, 13.859], [9.209, 6.523, 19.556], [9.06, 3.793, 20.063], [2.109, 7.93, 23.637], [0.259, 9.334, 18.21], [2.112, 9.301, 22.163], [7.364, 6.637, 23.261], [3.857, 7.889, 21.679], [5.762, 3.099, 16.638], [0.362, 1.387, 23.26], [0.362, 10.414, 21.872], [0.327, 2.545, 19.621], [3.904, 6.09, 17.944], [1.849, 1.272, 19.309], [1.757, 3.394, 14.826], [0.358, 2.638, 21.676], [3.499, 3.557, 17.873], [9.351, 1.246, 19.551], [9.054, 5.094, 18.04], [7.311, 7.444, 19.63], [9.112, 0.24, 23.685], [3.856, 2.638, 21.676], [5.526, 4.722, 17.871], [0.364, 5.166, 21.872], [2.113, 0.239, 23.686], [7.404, 0.859, 18.289], [5.61, 2.682, 23.631], [2.042, 6.497, 19.69], [3.937, 7.527, 19.646], [2.115, 5.489, 23.687], [3.863, 1.388, 23.26], [9.11, 2.682, 23.631], [3.863, 5.165, 21.872], [5.61, 7.931, 23.634], [9.113, 4.052, 22.16], [7.446, 7.972, 15.051], [7.363, 1.388, 23.258], [3.862, 10.414, 21.872], [5.572, 1.263, 19.841], [5.735, 6.256, 16.237], [5.612, 9.302, 22.161], [3.81, 2.292, 19.525], [7.358, 2.641, 21.675], [7.177, 5.686, 18.465], [5.708, 10.229, 18.454], [9.114, 5.49, 23.685], [9.113, 9.007, 20.098], [7.363, 5.167, 21.87], [3.875, 0.819, 18.039], [2.64, 4.958, 14.447], [4.619, 1.478, 14.085], [2.031, 5.764, 16.108], [6.054, 9.226, 12.372], [4.178, 8.164, 14.757], [1.708, 0.463, 16.362], [2.156, 3.784, 20.036], [5.894, 9.848, 14.395], [9.186, 7.985, 14.312], [2.334, 6.542, 13.618], [3.572, 2.084, 15.991], [9.014, 10.144, 18.431], [0.115, 0.153, 15.424], [0.389, 2.874, 13.738], [5.548, 9.015, 20.104], [5.843, 0.33, 16.45], [4.102, 7.436, 16.516], [9.216, 0.507, 16.57], [9.453, 9.789, 13.878], [8.536, 9.252, 11.386]]}, "run_times": ["melt and quench of 2 cells with the learned potential PET-MAD, 64 runs (164 atoms): 3,142 to 5,667 s each on 4 vCPUs (AMD EPYC).", "r²SCAN relaxation in VASP, 128 runs (164 atoms): 1,102 to 7,473 s each on 16 vCPUs (AMD EPYC, Intel Xeon).", "HSE06 single point in VASP, 4 runs (164 atoms): 1,458 to 1,995 s each on 16 vCPUs (AMD EPYC, Intel Xeon)."]}